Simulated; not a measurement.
{"material": "amorphous Al₅₃Mg₄₇ oxynitride with 9% N", "nominal_atomic_percent": {"Al": 23.98, "Mg": 21.26, "N": 4.93, "O": 49.83}, "how_its_cells_were_made": "The learned potential PET-MAD-S 1.6 cooled 6 melts of about 101 atoms (starting temperature 3300 to 3600 K) at 73 to 230 K/ps, with its pressure corrected to DFT's, to 45% of their starting temperature, and then to 300 K in a few ps. VASP, in r²SCAN+rVV10 without spin, then relaxed each glass's atoms and volume at 0 K. Springs kept the hot anions from pairing. So fast a quench leaves more disorder than a real glass has, and the composition may really crystallise or unmix.", "cell": "Number 1 of 5. One cell's values scatter about the glass's.", "atoms_in_the_cell": {"Al": 25, "Mg": 22, "N": 5, "O": 52}, "structure": {"method": "A learned potential's quench, last relaxed in r²SCAN+rVV10 by our DFT code.", "cubic_cell_side_angstrom": 10.512, "positions_angstrom": {"Al": [[4.93, 2.76, 0.78], [4.88, 1.21, 6.13], [9.14, 9.59, 8.74], [3.83, 1.44, 9.38], [4.02, 2.87, 3.55], [1.23, 8.83, 2.33], [9.09, 4.99, 4.9], [1.69, 9.5, 9.85], [4.45, 8.03, 3.1], [1.42, 6.61, 0.27], [8.93, 2.78, 7.29], [10.07, 7.35, 6.9], [0.26, 4.54, 7.85], [1.94, 6.97, 4.74], [6.39, 4.4, 7.66], [0.12, 1.28, 5.25], [4.86, 6.93, 0.33], [8.71, 10.36, 3.01], [0.92, 9.95, 7.15], [1.9, 3.49, 1.03], [7.01, 1.57, 9.17], [3.43, 4.58, 9.1], [6.67, 5.09, 0.13], [9.29, 3.14, 0.08], [1.37, 3.94, 4.16]], "Mg": [[2.74, 10.11, 4.45], [9.8, 5.57, 2.0], [6.53, 9.02, 8.89], [6.67, 4.81, 3.0], [4.43, 5.07, 5.7], [9.32, 8.71, 0.69], [7.13, 7.14, 5.52], [0.68, 1.55, 9.56], [5.5, 6.76, 7.96], [3.23, 5.29, 2.63], [2.43, 7.15, 7.76], [7.87, 2.09, 4.56], [3.76, 0.18, 1.51], [7.09, 7.87, 2.44], [6.06, 10.38, 3.98], [2.41, 2.43, 6.85], [8.84, 6.35, 9.64], [4.73, 8.38, 5.83], [7.93, 10.1, 6.31], [9.52, 7.85, 3.95], [0.86, 1.48, 2.41], [6.87, 0.76, 1.22]], "N": [[9.76, 9.14, 7.13], [2.33, 3.12, 2.82], [3.31, 3.08, 10.31], [0.35, 2.56, 0.76], [5.5, 1.29, 10.18]], "O": [[4.0, 1.34, 7.66], [8.13, 1.84, 10.49], [10.2, 6.91, 0.53], [6.23, 3.8, 1.25], [0.9, 7.45, 3.4], [6.38, 5.5, 6.31], [7.69, 0.11, 8.41], [9.89, 1.15, 3.66], [4.81, 4.48, 3.6], [6.44, 8.41, 6.94], [7.24, 2.84, 7.89], [2.49, 5.32, 4.57], [9.61, 4.2, 6.48], [3.99, 2.47, 5.27], [7.35, 1.04, 3.05], [8.29, 8.28, 9.54], [5.02, 9.52, 2.43], [8.59, 4.73, 0.45], [9.13, 1.47, 6.18], [9.06, 6.69, 5.59], [2.7, 0.35, 10.26], [4.44, 10.23, 5.28], [2.44, 6.17, 9.43], [7.79, 3.97, 4.36], [2.12, 10.34, 2.61], [10.46, 10.04, 9.9], [8.35, 6.48, 3.08], [4.81, 5.33, 10.12], [9.86, 3.2, 8.78], [1.82, 8.35, 0.69], [10.09, 9.34, 2.4], [1.94, 4.09, 7.9], [1.66, 5.25, 1.33], [8.11, 9.3, 4.38], [5.03, 8.02, 9.5], [7.78, 9.53, 1.57], [3.98, 6.83, 6.69], [7.08, 5.47, 8.92], [3.9, 6.97, 1.84], [1.96, 8.97, 8.23], [1.14, 2.69, 5.35], [10.4, 4.74, 3.75], [6.56, 1.03, 5.68], [6.48, 6.62, 1.06], [1.16, 10.36, 5.45], [1.17, 7.2, 6.25], [1.1, 1.1, 7.75], [4.66, 1.8, 2.28], [3.19, 8.16, 4.33], [10.21, 6.17, 8.24], [4.63, 4.27, 7.75], [5.81, 7.6, 4.11]]}}, "density": {"method": "The volume that VASP's r²SCAN+rVV10 gave after the learned potential's quench.", "known_error": "It was 4% from the measured density (root mean square) in 45 oxide glasses and dense films.", "g_per_cm3": 3.02}, "thermal_conductivity": {"method": "Calculated by the harmonic theory of Allen and Feldman, in r²SCAN+rVV10 without spin, by our plane-wave PAW DFT code. That relaxed the cell's atoms again at its volume, to 0.003 eV/Å, and found its force constants by perturbation theory, at 500 eV and Γ. They were interpolated to 4×4×4 wavevectors, with the long-ranged forces of the Born charges. A mode's diffusivity sums its couplings to the others by the heat flux, and we gave that sum's delta function a Gaussian's standard deviation of 1.3 meV, which is four spacings of the lower half of the modes. The modes have Bose–Einstein statistics, and the structure is frozen at every temperature. Anharmonicity, the long free paths of sound waves, any electrons' heat and a film's interfaces are left out.", "known_error": "It usually reads low, and it failed its check on films. For about 55 bulk oxide glasses at room temperature, it gave a median 0.8 of the measured value, and 0.65 to 1.1 for eight in ten. About a quarter of those were measured as diffusivities, which we multiplied by our own heat capacities. For 19 oxide and nitride films the median was 0.8 too, but that range was 0.5 to 1.6, and it predicted the changes between one laboratory's films no better than assuming none. In–Zn and In–Ga–Zn oxides read 0.45 to 0.75, and no oxide of Hf or Zr could be checked. Other temperatures are nearly unchecked, and the cold values can be much lower still, as Si₃N₄'s was at 100 K.", "at_300_k_w_per_m_k": 1.51, "along_x_y_and_z_at_300_k_w_per_m_k": [1.53, 1.43, 1.58], "by_temperature_w_per_m_k": {"100 K": 0.626, "150 K": 0.97, "200 K": 1.22, "250 K": 1.39, "300 K": 1.51, "400 K": 1.67, "500 K": 1.76, "600 K": 1.81}}, "dielectric_response": {"method": "Perturbation theory in r²SCAN+rVV10 by our DFT code, on a shifted 2×2×2 mesh, with the ions' part from the harmonic modes at Γ. One soft mode can dominate that part in a cell.", "known_error": "These weren't themselves checked against measurements. In 356 oxide cells both constants were a median 2% above those of a method in VASP, whose static constant erred by about 25% against measured oxides. That one was 1.6 to 1.8 times too high for five of nine films with much La or Zr, and only 0.4 to 0.6 of the four highest measured constants, those of Nb₂O₅, SrTa₂O₆, LaLuO₃ and a bismuth borate.", "electronic_dielectric_constant": 2.96, "static_dielectric_constant": 9.75, "mean_born_charges_e": {"Al": 2.56, "Mg": 2.0, "N": -2.16, "O": -1.87}}, "notes_on_the_results": {"remarks": ["1 of the 6 melts showed Bragg peaks at first, and ended amorphous only when cooled again, faster.", "One melt gave no relaxation. The relaxation stalled."]}, "run_times": ["r²SCAN+rVV10 relaxation, perturbation theory with a field and Allen–Feldman sums in our DFT code (104 atoms): 407 s on 16 vCPUs (AMD EPYC)."]}